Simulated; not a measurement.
{"formula": "VRuAs", "space_group": "F-43m", "property": "point defect", "of": {"defect": "Te on As's site"}, "method": {"name": "r²SCAN supercell at one k-point, searched from several starting structures in PBEsol, corrected for its size, and set against HSE06's band edges", "program": "VASP 6.6.1, with our DFT code for the band edges and the permittivity, and pydefect 0.10.1 for the correction"}, "notes": ["Charges from +1 to −1 were calculated, in a supercell of 48 atoms whose images lie 10.0 Å apart. There, at one mean-value k-point, away from Γ, VASP relaxed eleven defect structures with PBEsol, and then, with r²SCAN, the best at each charge that the defect held. A relaxation stops, often at its first step in the second functional, once it is predicted to gain under 4 meV more in the first or 8 meV in the second, and that gain is counted. One that runs out of steps may have up to 50 meV left. The size correction (after Kumagai and Oba) uses a static permittivity of 45.", "Only the nearest neighbours are listed, so longer bonds may be left out."], "caution": "Some of these results are doubtful; see the notes after them.", "values": {"host_band_gap_eV": 1.16, "stable_charges": [1, 0], "further_charges_may_be_stable": true, "transition_levels": [{"charges": "+1/0", "above_valence_band_eV": 1.16, "below_conduction_band_eV": 0.01, "kind": "shallow donor"}], "formation_energy_with_fermi_level_at_valence_band_top_eV": {"+1": 0.29, "0": 1.45}, "formation_energy_with_fermi_level_in_mid_gap_eV": 0.87, "growth_for_these_energies": {"favours_the_defect": "most", "chemical_potentials_from_elements_at_0_K_eV": {"Te": -0.69, "As": -0.66}, "in_equilibrium_with": ["solid VAs from the Materials Project", "solid V₂Ru₅As (structure by analogy)", "solid RuAsTe from the Materials Project"]}}, "structure": {"cell": {"a": 5.75}, "sites": [["V", "4a", 0, 0, 0], ["Ru", "4c", 0.25, 0.25, 0.25], ["As", "4b", 0.5, 0.5, 0.5]], "relaxed_in": "r²SCAN", "starting_structure": "a calculated one from the Open Quantum Materials Database"}, "ground_state": {"method": "r²SCAN", "program": "our DFT code", "energy_above_hull_meV_per_atom": 0, "magnetic_order": "none"}, "notes_on_the_results": {"notes": ["Aligned by the mean electrostatic potential, HSE06's valence-band top lies 0.29 eV below r²SCAN's, and its conduction-band bottom 0.45 eV above r²SCAN's, whose gap is 0.43 eV with the supercell's settings. Unless it is said below, a deep level stays put while those edges move, so its depth changes by that edge's shift.", "The level (+1/0) is shallow: no deeper state of its electron was found by a search that began in PBEsol, and a hydrogen-like model with a calculated band mass of 0.67 free-electron masses binds it by under 0.01 eV.", "At a charge of +1, it has 4 Ru at 2.56 Å and 6 V at 2.93 Å, where As had 4 Ru at 2.49 Å and 6 V at 2.87 Å.", "This method can miss carriers that trap themselves on low-spin Co in its oxides, so it may miss one on Ru here, and a shallow level may in truth be deep. At a charge of −1 the extra electrons spread widely from each of the search's usual starting structures that settled in PBEsol, whose conduction band lies too low. So four distorted starting structures were relaxed again at a k-point where that band lies 0.29 eV higher. None gave a settled structure with those electrons localised in the gap. A DX centre isn't ruled out.", "The remaining notes are on the crystal's structure and ground state.", "Learned potentials relaxed some other structures of this formula and put them higher, and DFT didn't calculate them, so one may still be lower.", "In r²SCAN, a gap as narrow as this crystal's is often half the real one, or less."], "on_the_method": {"known_error": "Twenty donors' levels were 0.15 eV from measured ones on average, but the seven deeper than 0.1 eV were 0.4 off and the worst 1.4; formation energies were 0.5 eV off for Schottky and Frenkel pairs, nearly all in halides, and a like calculation of neutral oxygen vacancies was 0.8 eV off."}}, "run_times": {"this_property": ["Our DFT code, r²SCAN single point (3 atoms, 6×6×6 k-mesh): 5 s on 4 vCPUs (AMD EPYC).", "Our DFT code, HSE06 single point with band energies (3 atoms, 7×7×7 k-mesh, bands at 7 k-points): 45 s on 16 vCPUs (AMD EPYC).", "Our DFT code, r²SCAN single point with band energies (3 atoms, 7×7×7 k-mesh, bands at 4 k-points): 5 s on 4 vCPUs (AMD EPYC).", "Our DFT code, r²SCAN DFPT Γ-point phonons, permittivity and Born charges with their ground state (3 atoms, 8×8×8 k-mesh, further k-points of its own for the field's response): 19 s on 4 vCPUs (AMD EPYC).", "pydefect, finite-size charge corrections, 9 runs: 2 to 3 s each on 4 vCPUs (AMD EPYC), summing to 21 s.", "Its runs, timed or not, include those on the perfect crystal, and any on an element, but not those behind its hull of competing phases."]}}